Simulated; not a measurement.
{"formula": "FePd4Ag", "space_group": "Pmmm", "property": "plasma frequency and Fermi velocity", "method": {"name": "r²SCAN", "program": "The DFT code and BoltzTraP2 26.3.1", "known_error": "In our tests on 28 metals, its plasma frequencies missed the measured ones by 13% in the median and were mostly too high, most of all in the magnets Fe and FeSn, at 1.7 and 2.6 times the measured."}, "notes": ["BoltzTraP2 interpolated the bands from 392 irreducible k-points. The sums over the Fermi surface are at 300 K, without spin–orbit coupling. The plasma frequency is Drude's, unscreened. All electrons are taken to have one mean free path λ, which isn't calculated. Correlations that make electrons heavier are left out.", "These are the figures of the magnetic order that is given, and can change much with that order.", "The remaining notes are on the crystal's structure and ground state.", "r²SCAN puts the magnetic metals Cr, Fe and Co too low in energy beside many of their compounds, so one that has been made can seem unstable, most of all where that element is among its competing phases.", "r²SCAN can give a metal moments that are too large, or that the real one lacks, and can choose the wrong order."], "structure": {"cell": {"a": 2.794, "b": 3.81, "c": 8.423}, "sites": [["Fe", "1a", 0, 0, 0], ["Pd", "2q", 0, 0, 0.3236], ["Pd", "2t", 0.5, 0.5, 0.1566], ["Ag", "1h", 0.5, 0.5, 0.5]], "relaxed_in": "r²SCAN", "starting_structure": "a calculated one from the Alexandria database"}, "values": {"plasma_frequency_eV": 5.36, "rms_fermi_velocity_1e5_m_per_s": 5.77, "resistivity_times_mean_free_path_1e-16_ohm_m2": 11.7, "lowest_plasma_frequency_eV": 4.66, "highest_plasma_frequency_eV": 6.38, "resistivity_times_mean_free_path_along_best_axis_1e-16_ohm_m2": 7.62, "resistivity_times_mean_free_path_along_worst_axis_1e-16_ohm_m2": 16.3, "spin_polarisation_of_current_percent": 41}, "ground_state": {"method": "r²SCAN", "program": "dft", "energy_above_hull_meV_per_atom": 43, "magnetic_order": "ferromagnetic"}, "notes_on_the_results": {"notes": ["The plasma frequency is 6.38 eV along a, 4.86 along c and 4.66 along b, with a root mean square of 5.36.", "The resistivity times λ is 7.62 × 10⁻¹⁶ Ω m² along a, 15.5 along c and 16.3 along b, with a harmonic mean of 11.7.", "The mean plasma frequency is 4.49 eV for the majority spin and 2.92 eV for the minority spin, which add in squares. In these sums the two spins have 0.13 and 0.36 states per eV and atom, with root-mean-square velocities of 9.46 and 3.66 × 10⁵ m/s. With one relaxation time, the current's spin polarisation is 41%, in favour of the majority spin."]}, "run_times": {"this_property": ["r²SCAN single point with band energies, 3 runs (6 atoms, 936 k-points, spin-polarised): from 15 s (bands at 150 k-points) to 20 s (bands at 320 k-points) on 16 vCPUs (AMD EPYC), summing to 54 s.", "BoltzTraP2, band interpolation and Boltzmann transport, 2 runs (6 atoms): 25 s (19 bands, 392 irreducible k-points) and 30 s (18 bands, 150 irreducible k-points) on 4 vCPUs (AMD EPYC).", "Together these used 18 vCPU-minutes."]}}